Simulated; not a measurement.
{"material": "amorphous PYO₄ on InGaAs₂", "family": "amorphous insulators on silicon, germanium and other cubic channels", "design": {"channel": "InGaAs2", "host": "P", "guest": "Y", "share": 0.5, "nitrogen": 0}, "what": "one periodic stack of amorphous PYO₄ and InGaAs₂(001), with two interfaces", "formula": "Ga24In24Y24As40O108P24", "method": "A stack is periodic, with two abrupt interfaces on InGaAs₂(001), and has no native oxide, interlayer, hydrogen or fixed charge. Both of the channel's faces end in Ga and In. The insulator has just enough extra anions to take the electrons of the faces' cut bonds. The channel is an unstrained, ordered cell of eight atoms, and not a random alloy. The insulator was melted and quenched between the faces by the learned potential PET-MAD, with every mass set to 25 u, under restraints that keep the channel whole, its back bonds free of anions, the anions apart and the film unpolarised. Then r²SCAN relaxed it for up to about eight steps at one k-point, with the channel's inner planes held, and lined up the two sides by the potentials at their atoms. The insulator's edges are medians over 6 cells of the glass alone, which PET-MAD quenched and r²SCAN relaxed. They are from PBE0 with 1/ε∞ of exact exchange, in one snapshot of PET-MAD's zero-point and 300 K vibrations. The channel's edges are HSE06's at r²SCAN's lattice, with the valence edge raised as spin–orbit coupling raises r²SCAN's. The code is our DFT code, but for the channel's lattice and spin–orbit shift and the glass's ε∞, which are VASP's.", "check_against_measurements": {"summary": "This method failed its check, against internal photoemission from one group on 12 channels and photoemission from seven groups on silicon. Between channels, a change in the insulator's conduction edge over the channel's valence edge was 0.68 eV off (root mean square), where 0.5 was allowed and predicting no change gives 0.70. A change of insulator was 0.69 eV off for electrons, against 0.64, and 0.87 for holes, against 0.92. Without silica, both were about twice as far off as predicting no change. Against internal photoemission, the conduction edges of insulators other than silica lay 0.5 eV too low on silicon, on average, and 0.5 eV too high on germanium. Barriers for holes were 0.7 eV too high on average, and Al₂O₃'s and HfO₂'s on silicon 0.9 to 2.3 eV too high. Nine of the alloy channels weren't compared, SiGe among them. The channel's gap, which the barrier for electrons subtracts, is unchecked, as are the density, the permittivity and the bonds.", "properties": {}}, "caveats": ["The potential feels no long-range field, and it sets where the ions near the interface end up, and so the interface's dipole. Melting eight pairs again in r²SCAN moved their mean barriers by up to 0.7 eV, and the standard errors leave that out.", "A stack has a gap if r²SCAN gives it over 0.3 eV at its one k-point. The others are averaged in, and the mean is unsound if they are the majority.", "By our own rule, a cell is partly crystallised if its cations' strongest Bragg peak is over half a perfect crystal's. Glassy ones have 0.15 to 0.4 of it, and some lie between.", "The hybrid's gaps of these glasses can miss those of real films by about 2 eV either way. Silica's is 9.9 eV against a measured 8.9 (Afanas'ev and Stesmans, 2000)."], "this_stack": {"electron_barrier_ev": 4.249, "hole_barrier_ev": 3.303, "r2scan_gap_at_one_k_point_ev": 1.499}, "mean_of_all_stacks": {"electron_barrier_ev": 4.321, "hole_barrier_ev": 3.231, "percent_with_a_gap": 100.0}, "partly_crystallised": false, "strongest_bragg_peak_of_the_cations": 0.27, "mean_atom_of_the_channel_faces": {"bonds_to_insulator_anions": 2.25, "bonds_to_insulator_cations": 0.062, "bonds_along_the_face": 0.0, "share_with_under_four_bonds": 0.0}, "largest_force_left_ev_angstrom": 0.092, "quench_ps": 14.1, "structure_from_learned_potential": {"lattice_angstrom": [[11.782, 0.0, 0.0], [0.0, 11.782, 0.0], [0.0, 0.0, 32.537]], "sites_fractional": [["Ga", 0.0266, 0.0143, 0.4563], ["In", 0.2789, 0.2846, 0.4497], ["Ga", 0.9706, 0.4789, 0.4557], ["In", 0.3149, 0.7712, 0.4613], ["Ga", 0.4867, 0.9972, 0.4469], ["In", 0.7588, 0.2672, 0.4497], ["Ga", 0.4886, 0.4983, 0.4399], ["In", 0.7238, 0.726, 0.4533], ["As", 0.1095, 0.3773, 0.4102], ["As", 0.3807, 0.1325, 0.4049], ["As", 0.1328, 0.8726, 0.4151], ["As", 0.3822, 0.6369, 0.4017], ["As", 0.616, 0.3725, 0.4031], ["As", 0.8895, 0.1233, 0.4113], ["As", 0.6123, 0.8709, 0.4064], ["As", 0.8822, 0.6228, 0.4095], ["Ga", 0.0009, 0.249, 0.3633], ["In", 0.2444, 0.9974, 0.363], ["Ga", 0.0061, 0.7562, 0.3661], ["In", 0.2442, 0.5008, 0.3624], ["Ga", 0.4993, 0.2483, 0.3598], ["In", 0.7527, 0.9994, 0.3636], ["Ga", 0.5028, 0.7524, 0.3591], ["In", 0.7537, 0.5032, 0.3608], ["As", 0.1151, 0.125, 0.3168], ["As", 0.385, 0.375, 0.3168], ["As", 0.1151, 0.625, 0.3168], ["As", 0.385, 0.875, 0.3168], ["As", 0.6151, 0.125, 0.3168], ["As", 0.885, 0.375, 0.3168], ["As", 0.6151, 0.625, 0.3168], ["As", 0.885, 0.875, 0.3168], ["Ga", 0.0, 0.0, 0.2716], ["In", 0.25, 0.25, 0.2716], ["Ga", 0.0, 0.5, 0.2716], ["In", 0.25, 0.75, 0.2716], ["Ga", 0.5, 0.0, 0.2716], ["In", 0.75, 0.25, 0.2716], ["Ga", 0.5, 0.5, 0.2716], ["In", 0.75, 0.75, 0.2716], ["As", 0.1151, 0.375, 0.2263], ["As", 0.385, 0.125, 0.2263], ["As", 0.1151, 0.875, 0.2263], ["As", 0.385, 0.625, 0.2263], ["As", 0.6151, 0.375, 0.2263], ["As", 0.885, 0.125, 0.2263], ["As", 0.6151, 0.875, 0.2263], ["As", 0.885, 0.625, 0.2263], ["Ga", 0.0, 0.25, 0.1811], ["In", 0.25, 0.0, 0.1811], ["Ga", 0.0, 0.75, 0.1811], ["In", 0.25, 0.5, 0.1811], ["Ga", 0.5, 0.25, 0.1811], ["In", 0.75, 0.0, 0.1811], ["Ga", 0.5, 0.75, 0.1811], ["In", 0.75, 0.5, 0.1811], ["As", 0.1151, 0.125, 0.1358], ["As", 0.385, 0.375, 0.1358], ["As", 0.1151, 0.625, 0.1358], ["As", 0.385, 0.875, 0.1358], ["As", 0.6151, 0.125, 0.1358], ["As", 0.885, 0.375, 0.1358], ["As", 0.6151, 0.625, 0.1358], ["As", 0.885, 0.875, 0.1358], ["Ga", 0.9986, 0.0045, 0.0908], ["In", 0.2464, 0.2558, 0.0915], ["Ga", 0.0004, 0.5064, 0.0911], ["In", 0.2466, 0.7506, 0.0879], ["Ga", 0.5002, 0.9995, 0.0927], ["In", 0.7459, 0.2543, 0.0897], ["Ga", 0.5061, 0.4959, 0.09], ["In", 0.7496, 0.7495, 0.0884], ["As", 0.1322, 0.4004, 0.048], ["As", 0.3885, 0.1293, 0.0482], ["As", 0.1144, 0.8901, 0.0424], ["As", 0.3854, 0.6155, 0.0455], ["As", 0.6253, 0.385, 0.0418], ["As", 0.8787, 0.1228, 0.046], ["As", 0.6171, 0.8881, 0.0454], ["As", 0.8934, 0.6336, 0.0411], ["Ga", 0.0036, 0.2632, 0.0183], ["In", 0.2835, 0.9882, 0.001], ["Ga", 0.9655, 0.8063, 0.9989], ["In", 0.2623, 0.5206, 0.9861], ["Ga", 0.521, 0.231, 0.0035], ["In", 0.7282, 0.0224, 0.9936], ["Ga", 0.4842, 0.7667, 0.0092], ["In", 0.7907, 0.4896, 0.9917], ["Y", 0.7359, 0.1605, 0.6418], ["O", 0.414, 0.6816, 0.5078], ["O", 0.4407, 0.3114, 0.5965], ["O", 0.0905, 0.5967, 0.8604], ["O", 0.8066, 0.2256, 0.8956], ["P", 0.4452, 0.8474, 0.8147], ["O", 0.0982, 0.4665, 0.955], ["O", 0.4771, 0.8486, 0.6796], ["P", 0.7068, 0.0921, 0.7322], ["Y", 0.913, 0.6599, 0.571], ["O", 0.0999, 0.6955, 0.5479], ["Y", 0.1199, 0.1958, 0.8655], ["O", 0.5474, 0.137, 0.6448], ["P", 0.7979, 0.5882, 0.8899], ["Y", 0.8173, 0.3508, 0.7088], ["O", 0.7329, 0.3436, 0.6494], ["O", 0.8447, 0.8498, 0.5595], ["O", 0.5893, 0.5988, 0.4731], ["P", 0.048, 0.4651, 0.6406], ["O", 0.5888, 0.7472, 0.6252], ["O", 0.9457, 0.4714, 0.6703], ["O", 0.6765, 0.6499, 0.9009], ["O", 0.1236, 0.7425, 0.712], ["O", 0.9516, 0.9361, 0.4986], ["O", 0.0243, 0.2655, 0.5366], ["P", 0.5897, 0.1594, 0.5168], ["Y", 0.2125, 0.4944, 0.8258], ["O", 0.0974, 0.9485, 0.7409], ["O", 0.8602, 0.6844, 0.8685], ["Y", 0.0215, 0.1728, 0.6158], ["O", 0.7658, 0.0277, 0.697], ["O", 0.6623, 0.2076, 0.7146], ["O", 0.3296, 0.004, 0.9361], ["O", 0.0919, 0.2502, 0.9687], ["O", 0.2314, 0.276, 0.5134], ["O", 0.4315, 0.7698, 0.7772], ["O", 0.7281, 0.4447, 0.7707], ["O", 0.1395, 0.0192, 0.8401], ["P", 0.7567, 0.5612, 0.7509], ["O", 0.4052, 0.3466, 0.6714], ["P", 0.2307, 0.0432, 0.6722], ["O", 0.6829, 0.6613, 0.7632], ["O", 0.0926, 0.3776, 0.7376], ["O", 0.4711, 0.221, 0.7751], ["O", 0.1191, 0.1074, 0.6773], ["O", 0.1248, 0.594, 0.7817], ["O", 0.1545, 0.8243, 0.8124], ["Y", 0.229, 0.0406, 0.7768], ["Y", 0.9983, 0.6977, 0.8149], ["Y", 0.8507, 0.3385, 0.5477], ["O", 0.8575, 0.5612, 0.9309], ["O", 0.8622, 0.386, 0.4792], ["O", 0.3913, 0.4124, 0.4715], ["P", 0.375, 0.1176, 0.9179], ["O", 0.7904, 0.7038, 0.6257], ["Y", 0.7847, 0.3226, 0.8273], ["O", 0.008, 0.9792, 0.6154], ["P", 0.0624, 0.8884, 0.6404], ["P", 0.1383, 0.6046, 0.5167], ["O", 0.0294, 0.3352, 0.9013], ["O", 0.3365, 0.3902, 0.7876], ["Y", 0.955, 0.0787, 0.7218], ["O", 0.1905, 0.9223, 0.6527], ["O", 0.5196, 0.5219, 0.5405], ["O", 0.5212, 0.3521, 0.9013], ["O", 0.6019, 0.0252, 0.7476], ["Y", 0.5873, 0.816, 0.7427], ["O", 0.0313, 0.5309, 0.5064], ["O", 0.7088, 0.0083, 0.9311], ["O", 0.447, 0.1785, 0.9511], ["O", 0.364, 0.8384, 0.9861], ["O", 0.8715, 0.7315, 0.4989], ["P", 0.1303, 0.1954, 0.5265], ["O", 0.5721, 0.8881, 0.8123], ["O", 0.07, 0.7708, 0.6229], ["Y", 0.456, 0.1878, 0.7016], ["O", 0.165, 0.1319, 0.5651], ["P", 0.7112, 0.7949, 0.6443], ["O", 0.0005, 0.7877, 0.9446], ["O", 0.847, 0.8934, 0.9824], ["O", 0.9502, 0.8027, 0.7538], ["O", 0.112, 0.1202, 0.4873], ["O", 0.4638, 0.09, 0.8836], ["O", 0.4828, 0.5631, 0.9079], ["O", 0.9164, 0.3205, 0.7715], ["Y", 0.0647, 0.6333, 0.9218], ["O", 0.2928, 0.2179, 0.741], ["O", 0.1837, 0.6533, 0.4769], ["O", 0.6548, 0.1869, 0.9814], ["O", 0.5889, 0.0967, 0.4751], ["O", 0.4784, 0.9141, 0.6027], ["O", 0.6069, 0.0733, 0.5529], ["O", 0.1882, 0.8576, 0.889], ["Y", 0.3719, 0.4044, 0.5402], ["Y", 0.5401, 0.0859, 0.8179], ["Y", 0.4417, 0.1173, 0.595], ["O", 0.7388, 0.8958, 0.4963], ["Y", 0.7087, 0.5142, 0.6341], ["O", 0.9344, 0.1921, 0.8391], ["O", 0.4151, 0.7967, 0.8561], ["O", 0.7986, 0.1157, 0.7641], ["P", 0.047, 0.3041, 0.7721], ["O", 0.2414, 0.6518, 0.9429], ["O", 0.9947, 0.862, 0.8579], ["O", 0.6304, 0.5374, 0.9643], ["O", 0.1474, 0.528, 0.6627], ["O", 0.0705, 0.175, 0.7656], ["Y", 0.2165, 0.6314, 0.6073], ["O", 0.3965, 0.9162, 0.4798], ["O", 0.033, 0.5414, 0.6022], ["O", 0.3795, 0.4205, 0.9539], ["O", 0.9195, 0.3586, 0.9729], ["O", 0.99, 0.8868, 0.6828], ["P", 0.4677, 0.8161, 0.635], ["O", 0.3323, 0.4462, 0.8782], ["O", 0.9045, 0.2008, 0.6775], ["O", 0.3799, 0.962, 0.8062], ["O", 0.9714, 0.0821, 0.9036], ["O", 0.7436, 0.5347, 0.7036], ["O", 0.4771, 0.217, 0.5266], ["Y", 0.0587, 0.5606, 0.7247], ["O", 0.7069, 0.7911, 0.69], ["P", 0.0467, 0.8354, 0.7263], ["O", 0.5317, 0.7267, 0.9505], ["O", 0.3711, 0.7381, 0.6228], ["O", 0.2899, 0.1925, 0.816], ["O", 0.3031, 0.0196, 0.7097], ["P", 0.5818, 0.6167, 0.9331], ["O", 0.6466, 0.2128, 0.8397], ["Y", 0.6448, 0.8865, 0.5613], ["O", 0.6136, 0.718, 0.5346], ["P", 0.1212, 0.8912, 0.8509], ["O", 0.2274, 0.5351, 0.5412], ["P", 0.8564, 0.8575, 0.5125], ["P", 0.4252, 0.4319, 0.9098], ["O", 0.8061, 0.0283, 0.8608], ["O", 0.3293, 0.4758, 0.6107], ["O", 0.0995, 0.3392, 0.8143], ["P", 0.3457, 0.2645, 0.7812], ["O", 0.693, 0.2424, 0.5135], ["O", 0.8102, 0.5033, 0.575], ["Y", 0.6297, 0.1758, 0.9122], ["Y", 0.8689, 0.9084, 0.9131], ["P", 0.035, 0.3528, 0.947], ["O", 0.8516, 0.1966, 0.5906], ["O", 0.0757, 0.3464, 0.6267], ["P", 0.427, 0.4057, 0.6307], ["O", 0.306, 0.1032, 0.641], ["O", 0.7216, 0.9104, 0.6238], ["O", 0.886, 0.5827, 0.759], ["O", 0.7753, 0.4853, 0.8638], ["Y", 0.3393, 0.7975, 0.9198], ["P", 0.5302, 0.632, 0.5166], ["O", 0.53, 0.4832, 0.6324], ["O", 0.2758, 0.1874, 0.903], ["P", 0.8763, 0.129, 0.8751]]}, "structure_after_r2scan": {"lattice_angstrom": [[11.782, 0.0, 0.0], [0.0, 11.782, 0.0], [0.0, 0.0, 32.537]], "sites_fractional": [["Ga", 0.024, 0.0017, 0.4564], ["In", 0.2735, 0.277, 0.4488], ["Ga", 0.9682, 0.4714, 0.4575], ["In", 0.3166, 0.7619, 0.4638], ["Ga", 0.4836, 0.9888, 0.4464], ["In", 0.7582, 0.2586, 0.4507], ["Ga", 0.4868, 0.4892, 0.4402], ["In", 0.7118, 0.7189, 0.4502], ["As", 0.1056, 0.3732, 0.4102], ["As", 0.3804, 0.1279, 0.4051], ["As", 0.1325, 0.8635, 0.4156], ["As", 0.3816, 0.6313, 0.4027], ["As", 0.6172, 0.3663, 0.4039], ["As", 0.8904, 0.1176, 0.4117], ["As", 0.607, 0.8667, 0.4042], ["As", 0.8813, 0.6205, 0.4121], ["Ga", 0.9986, 0.2458, 0.363], ["In", 0.2418, 0.994, 0.3635], ["Ga", 0.0054, 0.7545, 0.3659], ["In", 0.2416, 0.498, 0.363], ["Ga", 0.4979, 0.246, 0.3599], ["In", 0.7511, 0.9981, 0.3637], ["Ga", 0.4977, 0.7476, 0.3584], ["In", 0.753, 0.5018, 0.3618], ["As", 0.1151, 0.125, 0.3168], ["As", 0.385, 0.375, 0.3168], ["As", 0.1151, 0.625, 0.3168], ["As", 0.385, 0.875, 0.3168], ["As", 0.6151, 0.125, 0.3168], ["As", 0.885, 0.375, 0.3168], ["As", 0.6151, 0.625, 0.3168], ["As", 0.885, 0.875, 0.3168], ["Ga", 0.0, 0.0, 0.2716], ["In", 0.25, 0.25, 0.2716], ["Ga", 0.0, 0.5, 0.2716], ["In", 0.25, 0.75, 0.2716], ["Ga", 0.5, 0.0, 0.2716], ["In", 0.75, 0.25, 0.2716], ["Ga", 0.5, 0.5, 0.2716], ["In", 0.75, 0.75, 0.2716], ["As", 0.1151, 0.375, 0.2263], ["As", 0.385, 0.125, 0.2263], ["As", 0.1151, 0.875, 0.2263], ["As", 0.385, 0.625, 0.2263], ["As", 0.6151, 0.375, 0.2263], ["As", 0.885, 0.125, 0.2263], ["As", 0.6151, 0.875, 0.2263], ["As", 0.885, 0.625, 0.2263], ["Ga", 0.0, 0.25, 0.1811], ["In", 0.25, 0.0, 0.1811], ["Ga", 0.0, 0.75, 0.1811], ["In", 0.25, 0.5, 0.1811], ["Ga", 0.5, 0.25, 0.1811], ["In", 0.75, 0.0, 0.1811], ["Ga", 0.5, 0.75, 0.1811], ["In", 0.75, 0.5, 0.1811], ["As", 0.1151, 0.125, 0.1358], ["As", 0.385, 0.375, 0.1358], ["As", 0.1151, 0.625, 0.1358], ["As", 0.385, 0.875, 0.1358], ["As", 0.6151, 0.125, 0.1358], ["As", 0.885, 0.375, 0.1358], ["As", 0.6151, 0.625, 0.1358], ["As", 0.885, 0.875, 0.1358], ["Ga", 0.0002, 0.0015, 0.09], ["In", 0.248, 0.2542, 0.0915], ["Ga", 0.9986, 0.5068, 0.0908], ["In", 0.2496, 0.7476, 0.088], ["Ga", 0.5001, 0.9985, 0.0918], ["In", 0.7471, 0.2529, 0.0897], ["Ga", 0.5082, 0.4942, 0.0892], ["In", 0.7499, 0.7479, 0.0889], ["As", 0.132, 0.3998, 0.0484], ["As", 0.3834, 0.1239, 0.0472], ["As", 0.1134, 0.88, 0.0421], ["As", 0.3855, 0.6113, 0.0448], ["As", 0.6228, 0.3778, 0.0407], ["As", 0.8792, 0.1212, 0.0458], ["As", 0.6172, 0.8827, 0.0455], ["As", 0.8849, 0.6255, 0.041], ["Ga", 0.004, 0.262, 0.0183], ["In", 0.2789, 0.9792, 0.0004], ["Ga", 0.9573, 0.794, 0.0005], ["In", 0.2598, 0.51, 0.9866], ["Ga", 0.5123, 0.2255, 0.0012], ["In", 0.7257, 0.0201, 0.9945], ["Ga", 0.4877, 0.7584, 0.0078], ["In", 0.7856, 0.4796, 0.9891], ["Y", 0.7323, 0.139, 0.6394], ["O", 0.414, 0.6744, 0.5111], ["O", 0.4324, 0.2837, 0.5954], ["O", 0.0829, 0.5721, 0.8594], ["O", 0.7882, 0.2024, 0.8957], ["P", 0.4397, 0.8225, 0.8132], ["O", 0.0953, 0.4644, 0.9522], ["O", 0.4767, 0.8273, 0.6795], ["P", 0.6958, 0.0758, 0.7301], ["Y", 0.9199, 0.643, 0.5728], ["O", 0.11, 0.675, 0.5505], ["Y", 0.0977, 0.17, 0.8701], ["O", 0.544, 0.113, 0.6407], ["P", 0.7849, 0.5551, 0.8864], ["Y", 0.8155, 0.3282, 0.7057], ["O", 0.7345, 0.3234, 0.646], ["O", 0.8434, 0.8373, 0.5597], ["O", 0.5851, 0.5916, 0.4738], ["P", 0.052, 0.4379, 0.6398], ["O", 0.5892, 0.7211, 0.6272], ["O", 0.9491, 0.4437, 0.6694], ["O", 0.6661, 0.6246, 0.8981], ["O", 0.1063, 0.7166, 0.7135], ["O", 0.9478, 0.9254, 0.4988], ["O", 0.0271, 0.241, 0.539], ["P", 0.5915, 0.1417, 0.5158], ["Y", 0.2014, 0.4639, 0.8263], ["O", 0.0824, 0.9232, 0.7409], ["O", 0.8464, 0.6436, 0.8613], ["Y", 0.0206, 0.148, 0.6139], ["O", 0.7593, 0.007, 0.697], ["O", 0.6581, 0.1897, 0.7096], ["O", 0.2985, 0.9894, 0.9338], ["O", 0.095, 0.2497, 0.9691], ["O", 0.2312, 0.2605, 0.5129], ["O", 0.4339, 0.7381, 0.7776], ["O", 0.7228, 0.4202, 0.7676], ["O", 0.1339, 0.9917, 0.845], ["P", 0.7529, 0.5371, 0.7482], ["O", 0.3976, 0.3199, 0.6701], ["P", 0.2242, 0.0112, 0.6725], ["O", 0.6793, 0.6365, 0.7611], ["O", 0.0912, 0.3471, 0.7393], ["O", 0.4749, 0.2161, 0.7661], ["O", 0.1145, 0.0791, 0.6762], ["O", 0.1165, 0.5643, 0.7818], ["O", 0.1372, 0.8022, 0.8121], ["Y", 0.2164, 0.0142, 0.7765], ["Y", 0.9871, 0.6685, 0.8131], ["Y", 0.8545, 0.3228, 0.5487], ["O", 0.8426, 0.5344, 0.9279], ["O", 0.8635, 0.3741, 0.4809], ["O", 0.3893, 0.4009, 0.4708], ["P", 0.3575, 0.0981, 0.9161], ["O", 0.792, 0.6831, 0.6263], ["Y", 0.7645, 0.2936, 0.8231], ["O", 0.0033, 0.9544, 0.6145], ["P", 0.0525, 0.8619, 0.64], ["P", 0.144, 0.5879, 0.5172], ["O", 0.021, 0.322, 0.9018], ["O", 0.323, 0.3627, 0.7864], ["Y", 0.9441, 0.0543, 0.7205], ["O", 0.1812, 0.8911, 0.6527], ["O", 0.5164, 0.5049, 0.5397], ["O", 0.5085, 0.328, 0.9027], ["O", 0.5867, 0.0127, 0.7436], ["Y", 0.584, 0.7942, 0.7417], ["O", 0.0376, 0.5136, 0.5074], ["O", 0.6952, 0.985, 0.9335], ["O", 0.4314, 0.15, 0.9506], ["O", 0.3772, 0.8422, 0.9844], ["O", 0.9009, 0.711, 0.5043], ["P", 0.1345, 0.176, 0.5266], ["O", 0.5609, 0.8765, 0.8095], ["O", 0.0567, 0.7433, 0.6232], ["Y", 0.451, 0.1586, 0.6975], ["O", 0.1748, 0.1115, 0.5645], ["P", 0.7113, 0.7724, 0.6449], ["O", 0.9708, 0.7558, 0.9465], ["O", 0.8594, 0.905, 0.9849], ["O", 0.9318, 0.7829, 0.7537], ["O", 0.1143, 0.1029, 0.4873], ["O", 0.4454, 0.061, 0.8829], ["O", 0.4735, 0.5405, 0.908], ["O", 0.9112, 0.2953, 0.7714], ["Y", 0.0809, 0.6376, 0.9183], ["O", 0.2864, 0.1902, 0.7383], ["O", 0.1858, 0.6423, 0.478], ["O", 0.6433, 0.1778, 0.9787], ["O", 0.595, 0.0804, 0.4741], ["O", 0.4802, 0.8881, 0.6022], ["O", 0.6074, 0.0534, 0.5515], ["O", 0.1768, 0.8146, 0.8892], ["Y", 0.3727, 0.3832, 0.5394], ["Y", 0.5077, 0.0726, 0.8138], ["Y", 0.4344, 0.0899, 0.5923], ["O", 0.7452, 0.8553, 0.4939], ["Y", 0.7047, 0.4947, 0.6316], ["O", 0.9184, 0.17, 0.8397], ["O", 0.4146, 0.7761, 0.8557], ["O", 0.7833, 0.1022, 0.7633], ["P", 0.0405, 0.274, 0.7729], ["O", 0.2498, 0.6473, 0.9457], ["O", 0.9839, 0.8348, 0.8616], ["O", 0.6207, 0.5234, 0.9647], ["O", 0.1497, 0.502, 0.6626], ["O", 0.061, 0.1443, 0.7662], ["Y", 0.2191, 0.6073, 0.6072], ["O", 0.3976, 0.9083, 0.4814], ["O", 0.0374, 0.5127, 0.6012], ["O", 0.3733, 0.4017, 0.9558], ["O", 0.9215, 0.3534, 0.9745], ["O", 0.9781, 0.8628, 0.6819], ["P", 0.469, 0.7919, 0.635], ["O", 0.3199, 0.4252, 0.8802], ["O", 0.9016, 0.1763, 0.6755], ["O", 0.3628, 0.928, 0.8038], ["O", 0.9567, 0.0666, 0.9052], ["O", 0.7419, 0.5119, 0.7009], ["O", 0.4775, 0.197, 0.525], ["Y", 0.0582, 0.53, 0.724], ["O", 0.7089, 0.7707, 0.6906], ["P", 0.0296, 0.811, 0.7264], ["O", 0.5269, 0.7103, 0.948], ["O", 0.3722, 0.7132, 0.6239], ["O", 0.3182, 0.1559, 0.8116], ["O", 0.2897, 0.9843, 0.7113], ["P", 0.5737, 0.5974, 0.9314], ["O", 0.6267, 0.1835, 0.8389], ["Y", 0.6493, 0.8678, 0.5609], ["O", 0.6136, 0.6978, 0.5386], ["P", 0.1093, 0.8629, 0.8522], ["O", 0.2337, 0.5158, 0.5401], ["P", 0.8657, 0.8333, 0.513], ["P", 0.4152, 0.4109, 0.9109], ["O", 0.795, 0.0037, 0.8623], ["O", 0.3278, 0.452, 0.6098], ["O", 0.0943, 0.3024, 0.8157], ["P", 0.347, 0.2413, 0.7759], ["O", 0.6932, 0.2267, 0.5143], ["O", 0.8136, 0.4871, 0.5752], ["Y", 0.6124, 0.1474, 0.9099], ["Y", 0.8552, 0.89, 0.9157], ["P", 0.034, 0.3491, 0.9467], ["O", 0.8516, 0.1759, 0.5895], ["O", 0.0804, 0.3186, 0.6271], ["P", 0.4225, 0.3781, 0.6296], ["O", 0.3074, 0.0673, 0.6428], ["O", 0.7192, 0.8878, 0.6241], ["O", 0.8823, 0.5562, 0.757], ["O", 0.7545, 0.4485, 0.8633], ["Y", 0.3442, 0.7898, 0.9194], ["P", 0.5283, 0.6186, 0.5181], ["O", 0.528, 0.4515, 0.6316], ["O", 0.2655, 0.1757, 0.9], ["P", 0.8597, 0.1079, 0.8757]]}, "definitions": "The barrier for holes is the channel's valence edge less the insulator's, and that for electrons is the insulator's conduction edge less the channel's. By our own rule, the glass's valence edge passes over one filled level for every 20 anions, which in oxides usually puts it 0.2 to 0.7 eV under the highest, and with nitrogen can put it further. Its conduction edge passes over up to as many empty levels that are spread over fewer than ten atoms.", "run_times": ["r²SCAN and HSE06 on the channel's crystal in our DFT code (8 atoms): 279 s on 16 vCPUs (AMD EPYC).", "melt, quench and vibrations of the glass with PET-MAD, 6 runs (102 atoms): 1,425 to 1,885 s each on 4 vCPUs (Intel Xeon).", "r²SCAN relaxation of the glass in our DFT code, 6 runs (102 atoms): 264 to 601 s each on 16 vCPUs (AMD EPYC, Intel Xeon).", "levels of the glass in our DFT code, once with HSE06 and twice with dielectric-dependent PBE0, 6 runs (102 atoms): 169 to 308 s each on 16 vCPUs (AMD EPYC).", "melt and quench of the insulator on the channel with PET-MAD, 10 runs (244 atoms): 565 to 1,454 s each on 16 vCPUs (AMD EPYC, Intel Xeon).", "r²SCAN relaxation of the stack in our DFT code, 10 runs (244 atoms): 265 to 715 s each on 16 vCPUs (AMD EPYC, Intel Xeon)."]}